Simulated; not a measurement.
{"formula": "PrLuSe3", "space_group": "Cmcm", "property": "the band gap in LAK, TASK, mTASK or HLE17, semilocal stand-ins for a hybrid", "method": {"name": "a meta-GGA made for gaps, starting from the crystal as relaxed in r²SCAN+rVV10", "program": "VASP 6.6.1", "settings": {"functional": "HLE17"}, "run_in": "HLE17", "in_general": "Each meta-GGA is self-consistent on the ground state's structure and magnetic order, without spin–orbit coupling. In our tests against measured gaps, mean errors for s–p semiconductors and wide-gap insulators were: TASK +0.1 and −0.5 eV, mTASK +0.4 and +0.5, LAK −0.2 and −2.4, HLE17 −0.3 and −1.7, and r²SCAN −0.6 and −2.5. All were low for oxides with empty d shells, and TASK averaged −0.7 in oxides and fluorides. VASP gives the levels, and our own scripts find the band edges. Any check in GPAW calls Libxc through a wrapper of our own for LAK and HLE17, and makes some of its PAW files afresh.", "caveats": ["HLE17's authors scaled its exchange and correlation empirically, partly to match semiconductors' measured band gaps, and this crystal may have been among those used.", "Our PAW files hold the 4f electrons of Pr in the core, as those of a trivalent ion, so its 4f moments and levels are left out unless a method treats that shell by name."]}, "values": {"band_gap_in_HLE17_in_eV": 1.14, "excess_of_the_least_direct_gap_over_the_band_gap_in_HLE17_in_eV": 0.43}, "structure": {"cell": {"a": 4.02, "b": 13.026, "c": 9.926}, "sites": [["Pr", "4c", 0, 0.2522, 0.25], ["Lu", "4a", 0, 0, 0], ["Se", "4c", 0, 0.9163, 0.25], ["Se", "8f", 0, 0.3573, 0.5613]], "relaxed_in": "r²SCAN+rVV10", "starting_structure": "a measured one from the Crystallography Open Database"}, "notes_on_the_results": {"notes": ["Band gap in HLE17, by VASP, on the structure that r²SCAN+rVV10 gave: 1.14 eV, indirect, from Γ to the zone-boundary point k = (0, 1, 0). The least direct gap is 1.57 eV, at a point near k = (0, 0.67, 0). Here k is in the reciprocal axes of the conventional cell.", "Band gap in r²SCAN+rVV10 itself, by our DFT code in the ground state: 0.69 eV, indirect, from Γ to the zone-boundary point k = (0, 1, 0)."]}, "run_times": {"this_calculation": ["VASP, HLE17 ground state and band-edge search (10 atoms, 80 k-points): 4.7 min on 16 vCPUs (Intel Xeon)."]}}